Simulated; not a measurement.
{"formula": "Ba2ScNbS6", "space_group": "R-3m", "property": "band gap", "method": {"name": "HSE06, without phonons or spin–orbit coupling, but for the values that name the coupling", "program": "dft"}, "notes": ["The change that spin–orbit coupling makes to the gap is from HSE06 made self-consistent with it."], "structure": {"cell": {"a": 6.945, "c": 35.301}, "sites": [["Ba", "6c", 0, 0, 0.1274], ["Ba", "6c", 0, 0, 0.2919], ["Sc", "6c", 0, 0, 0.4129], ["Nb", "3a", 0, 0, 0], ["Nb", "3b", 0, 0, 0.5], ["S", "18h", 0.1633, 0.8367, 0.04], ["S", "18h", 0.1656, 0.8344, 0.4588]], "relaxed_in": "r²SCAN", "starting_structure": "a calculated one from the Alexandria database"}, "values": {"band_gap_eV": 0.61, "gap_type": "direct", "valence_top_at": "Γ", "conduction_bottom_at": "Γ", "least_direct_gap_eV": 0.61, "band_gap_with_spin_orbit_eV": 0.61, "least_direct_gap_with_spin_orbit_eV": 0.61}, "ground_state": {"method": "r²SCAN", "program": "dft", "energy_above_hull_meV_per_atom": 45, "band_gap_eV": 0.19, "magnetic_order": "none"}, "notes_on_the_results": {"on_the_method": {"known_error": "In our tests on 27 semiconductors to which it gave under 1 eV, HSE06 missed the measured gap by 0.2 eV on average."}}, "run_times": {"this_property": ["HSE06 single point (20 atoms, 32 k-points): 29 s on 16 vCPUs (AMD EPYC).", "HSE06 single point, 2 runs (20 atoms): 51 s (16 k-points) and 2.1 min (32 k-points) on 16 vCPUs (AMD EPYC).", "HSE06 single point with band energies, 3 runs (20 atoms): from 33 s (16 k-points, bands at 2 k-points) to 55 s (32 k-points, bands at 3 k-points) on 16 vCPUs (AMD EPYC), summing to 2.0 min.", "r²SCAN+SOC single point with band energies (20 atoms, 36 k-points, with a search for the band edges over many further k-points): 16 s on 16 vCPUs (AMD EPYC).", "HSE06+SOC single point (20 atoms, 16 k-points): 80 s on 16 vCPUs (AMD EPYC).", "HSE06+SOC single point with band energies (20 atoms, 16 k-points, bands at 3 k-points): 2.5 min on 32 vCPUs (AMD EPYC).", "Together these used 3.2 vCPU-hours."]}}